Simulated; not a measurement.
{"formula": "C12H6N2O9Re2", "space_group": "P-1", "property": "orbital make-up of the electronic states", "method": {"name": "r²SCAN+rVV10, with Löwdin's projections of the states", "program": "our DFT code", "known_error": "In our tests on 61 crystals, our DFT code and VASP agreed within 0.05 eV on a centre and 1 point on a share nine times in ten, but another choice of orbitals often changes a share by 10 to 60% of itself, and typically moves a centre by 0.1 eV, or by 0.3 for an early metal's d and 0.7 for a metal's p."}, "notes": ["Our DFT code projects the states on free atoms' orbitals, made orthogonal by Löwdin's method, and our own script averages over energy, so counts and shares are approximate.", "A shell's centre is the mean energy of the middle 80% of its filled states, over all its element's atoms, and its marks are the means around their 10% and 90% points. Its count includes its share of the bonds, so a formally empty shell has one too.", "Energies are from the valence-band top, and states are counted down to −12 eV. A shell may have gaps between its marks, so its centre is a mean and needn't be a level. Weight in a distant band can pull a mark far out, and the centre too.", "The shares of the highest filled and the lowest empty state are means over any states that are degenerate with them. Those within 0.3 eV can differ, since a flatter band nearby can outweigh that state.", "The rest of the states lies in shells that aren't named, such as most elements' outer s, or in no orbital, as between the atoms. Most metals' empty p shells aren't projected on, so their neighbours' counts and shares take in part of that weight.", "These states are calculated without spin–orbit coupling, which would split Re 5d.", "The remaining notes are on the crystal's structure and ground state.", "In a crystal of molecules, the gap in r²SCAN+rVV10 was typically 35 to 45% narrower than by G₀W₀ in our tests."], "caution": "Some of these results are doubtful; see the notes after them.", "values": {"filled_shells": {"Re 5d": {"electrons_per_atom": 6.0, "centre_eV": -2.63, "lower_mark_eV": -7.9, "upper_mark_eV": -0.4}, "C 2p": {"electrons_per_atom": 2.3, "centre_eV": -5.75, "lower_mark_eV": -8.2, "upper_mark_eV": -2.6}, "O 2p": {"electrons_per_atom": 4.4, "centre_eV": -6.31, "lower_mark_eV": -9.0, "upper_mark_eV": -3.3}, "N 2p": {"electrons_per_atom": 3.8, "centre_eV": -5.84, "lower_mark_eV": -11.1, "upper_mark_eV": -0.6}, "H 1s": {"electrons_per_atom": 0.6, "centre_eV": -6.58, "lower_mark_eV": -11.1, "upper_mark_eV": -2.6}}, "shares_within_0.3_eV_of_the_valence_band_top_percent": {"Re 5d": 34, "C 2p": 24, "O 2p": 19, "N 2p": 4, "H 1s": 1, "the rest": 18}, "shares_within_0.3_eV_of_the_conduction_band_bottom_percent": {"C 2p": 63, "O 2p": 28, "Re 5d": 2, "the rest": 7}, "shares_of_the_highest_filled_state_percent": {"Re 5d": 34, "C 2p": 25, "O 2p": 19, "N 2p": 4, "the rest": 19}, "shares_of_the_lowest_empty_state_percent": {"C 2p": 64, "O 2p": 29, "Re 5d": 1, "the rest": 6}}, "structure": {"cell": {"a": 7.688, "b": 8.675, "c": 12.396, "alpha": 101.14, "beta": 90.19, "gamma": 100.89}, "sites": [["Re", "2i", 0.1063, 0.2355, 0.1673], ["Re", "2i", 0.2417, 0.1797, 0.3902], ["C", "2i", -0.0019, 0.1961, 0.4395], ["C", "2i", 0.0178, 0.6133, 0.7365], ["C", "2i", 0.0159, 0.2747, 0.0346], ["C", "2i", 0.0839, 0.9488, 0.8292], ["C", "2i", 0.1548, 0.9492, 0.3287], ["C", "2i", 0.2549, 0.0842, 0.0976], ["C", "2i", 0.3079, 0.4174, 0.4208], ["C", "2i", 0.3362, 0.1475, 0.5263], ["C", "2i", 0.3267, 0.432, 0.1641], ["C", "2i", 0.3901, 0.4123, 0.8442], ["C", "2i", 0.4663, 0.172, 0.3148], ["C", "2i", 0.4695, 0.6883, 0.1442], ["O", "2i", 0.041, 0.6995, 0.0455], ["O", "2i", 0.0892, 0.5263, 0.6796], ["O", "2i", 0.1003, 0.817, 0.2918], ["O", "2i", 0.1429, 0.794, 0.5351], ["O", "2i", 0.1909, 0.0617, 0.8307], ["O", "2i", 0.3405, -0.0056, 0.0594], ["O", "2i", 0.3469, 0.5541, 0.4349], ["O", "2i", 0.3971, 0.1268, 0.6061], ["O", "2i", 0.4043, 0.8293, 0.7311], ["N", "2i", 0.3079, 0.5823, 0.1673], ["N", "2i", 0.499, 0.4281, 0.1502], ["H", "2i", 0.1884, 0.6124, 0.1629], ["H", "2i", 0.3154, 0.3719, 0.7655], ["H", "2i", 0.2969, 0.4133, 0.9103], ["H", "2i", 0.4489, 0.6662, 0.8394], ["H", "2i", 0.4601, 0.7117, 0.061], ["H", "2i", 0.4928, 0.8017, 0.2024]], "relaxed_in": "r²SCAN+rVV10", "starting_structure": "a measured one from the Crystallography Open Database"}, "ground_state": {"method": "r²SCAN+rVV10", "program": "our DFT code", "energy_above_hull_meV_per_atom": 275, "magnetic_order": "none"}, "notes_on_the_results": {"notes": ["What a shell has below the lowest energy that is counted, as in the 2s bands of N, O and F, is left out, so its count can be short. That limit may run through a band here, so the marks and centres of N 2p and H 1s may depend on it.", "The remaining notes are on the crystal's structure and ground state.", "Its volume ends 7% smaller than in the measured structure from which it began. The calculation leaves out thermal and zero-point expansion."]}, "run_times": {"this_property": ["Our DFT code, r²SCAN+rVV10 single point with density of states (62 atoms, 36 k-points, 280-point k-mesh for the density of states): 6.0 min on 16 vCPUs (Intel Xeon)."]}}